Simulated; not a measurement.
{"material": "P4/mmm TiAlN₂(001) [rock salt (100)] on P-6m2 NbN(10-10)", "family": "joints between two conductors", "design": {"substrate": "NbN P-6m2", "film": "TiAlN2", "fit": 1}, "method": "One abrupt interface between two stoichiometric slabs in vacuum, at 0 K, with the film strained to the substrate. Indices are on the axes of each space group's standard setting. Each crystal was relaxed beforehand in r²SCAN+rVV10 in VASP. The learned potential PET-MAD ranked its faces and endings, and with D3 chose the arrangement, and but for magnetic metals and some other magnets set the film's thinning and inner displacements and each slab's far face, which DFT holds as they are. r²SCAN+rVV10 in our DFT code (PAW, 480 eV, dipole correction) relaxed up to 6 Å on each side of the interface, and the same atoms of each slab alone, for up to three pairs of endings. The values are those of the pair with the highest work of separation less the cost of its two cuts, which is the potential's less what the bare slabs gain in DFT.", "check_against_measurements": {"summary": "The works were compared with published values for 30 pairs. The 6 pairs of solid elements, whose values rest on estimated surface energies, were 0.27 J/m² off (root mean square), but the 24 of a metal on a carbide, nitride or boride, mostly measured as liquid drops and then raised by 28% (the median by which the solid metals' calculated surface energies exceed their liquids' measured surface tensions), were 1.3 J/m² too high on average, and their differences hardly beat predicting none (1.15 against 1.26 J/m²). The work functions of 41 faces, nearly all of elements, were 0.31 eV off, and 0.11 eV too low on average. Works between other compounds, and the distance, are unchecked. About a fifth of the library was added after this comparison: most of its magnets, ordered alloys and semimetals, every crystal of over 24 atoms, and those with Pr, Nd or a noble gas.", "properties": {"work of separation": {"bar": "missed, with an error in a change of 1.18 J/m², against a bar of 0.45 and 1.44 for predicting no change", "least_change_taken_as_resolved": "1.45 J/m²"}, "contact potential": {"bar": "missed, with an error in a change of 0.41 eV, against a bar of 0.30 and 0.82 for predicting no change", "least_change_taken_as_resolved": "0.45 eV"}}}, "warnings": ["Under this face, TiAlN₂'s ordered cell has planes with unlike shares of Al and Ti, where a random alloy's are alike. So its bare levels and the values belong to this ordering and ending, and needn't be the alloy's.", "TiAlN₂ is a small ordered cell, which stands for a crystal whose mixed atoms are usually disordered.", "Nothing tests how far the two crystals would react in time, or whether this interface could be grown. Other faces, endings or oxygen contents can give very different values."], "substrate": {"formula": "NbN", "space_group": "P-6m2", "lattice_lengths_A": [2.948, 2.948, 2.873], "face": "(10-10)", "cells_in_the_ending": 1, "outer_planes_before_relaxing": "N, Nb at 0.9 Å, N at 2.6 Å", "on_the_relaxed_bare_face": "each element's outermost atom lies at a depth of 0.0 Å for N and 0.6 Å for Nb", "bare_work_function_eV": 5.64}, "film": {"formula": "TiAlN2", "space_group": "P4/mmm", "lattice_lengths_A": [2.923, 2.923, 4.207], "face": "(001)", "cells_in_the_ending": 1, "outer_planes_before_relaxing": "AlN, TiN at 2.1 Å", "on_the_relaxed_bare_face": "each element's outermost atom lies at a depth of 0.0 Å for N, 0.1 Å for Al and 2.2 Å for Ti", "note": "The lattice lengths are the unstrained crystal's, and the bare levels the strained film's.", "bare_work_function_eV": 2.55}, "fit": "1 cell of TiAlN₂(001) on 1 of NbN(10-10), with [010] along [0001], in 8.5 Å² and 22 atoms; the film is strained by +0.8% and −1.7% in the plane and +0.6% along its normal", "values": {"work_of_separation_J_per_m2": 4.24, "shortest_distance_across_A": 1.89, "contact_potential_eV": -3.09}, "standard_errors": {"work_of_separation_J_per_m2": 0.18, "contact_potential_eV": 0.46, "shortest_distance_across_A": 0.08}, "definitions": {"work_of_separation_J_per_m2": "The energy to part the interface into two relaxed slabs, with the film still strained.", "shortest_distance_across_A": "The shortest distance between an atom of the substrate and one of the film.", "contact_potential_eV": "The film's work function less the substrate's, on the bare faces that join.", "standard_errors": "Rough allowances for tied endings, a field in a slab, charge in r²SCAN's bands or a semimetal's gap on the k-mesh. They aren't statistical, and leave out the method's own error."}, "search": ["the learned potential PET-MAD, with D3's dispersion, relaxed 32 placings of 2 pairs of endings, and has a work of separation of 4.10 J/m² for this one", "NbN ends, before relaxing and in one cell of its face, in N, Nb at 0.9 Å, N at 2.6 Å", "TiAlN₂ ends, before relaxing and in one cell of its face, in AlN, TiN at 2.1 Å", "TiAlN₂'s indices are on its ordered cell's axes, and its (001) is the (100) face of its parent rock salt"], "other_endings": ["in the same DFT with TiAlN₂ ending in TiN, AlN at 2.1 Å, which ranks 0.35 J/m² behind: contact potential −4.01 eV and work of separation 3.88 J/m², with a bare work function of 1.63 eV for TiAlN₂ and Ti–N nearest across (its joined cell's furthest atom, of N, moved 0.20 Å)", "another pair of endings ties with the first, in this ranking or in the potential's alone, so its values could have come first"], "bonding": "shortest distance across 1.89 Å (Al–N, the film's atom first); contacts within 1.17 times their covalent radii and 0.7 Å of both atoms' shortest: Al–N 11.8 per nm² at 1.89 Å, N–Nb 11.8 per nm² at 2.68 Å", "structure": {"cell_A": [[2.873, 0.0, 0.0], [0.0, 2.948, 0.0], [0.0, 0.0, 38.4]], "symbols": "Nb N Nb N Nb N Nb N Nb N Ti N Al N Ti N Al N Ti N Al N", "substrate_atoms": 10, "positions_from_the_learned_potential_A": [[2.87, 2.95, 7.57], [1.43, 1.47, 8.41], [2.87, 1.47, 10.1], [1.43, 2.95, 10.96], [0.0, 2.95, 12.66], [1.44, 1.47, 13.51], [0.0, 1.47, 15.22], [1.44, 2.95, 16.06], [0.0, 2.95, 17.79], [1.44, 1.47, 18.45], [0.01, 2.95, 30.78], [1.44, 1.47, 30.83], [1.44, 1.47, 28.77], [0.01, 2.95, 28.76], [0.01, 2.95, 26.68], [1.44, 1.47, 26.68], [1.44, 1.47, 24.58], [0.0, 2.95, 24.6], [0.0, 2.95, 22.47], [1.44, 1.47, 22.54], [1.44, 1.47, 20.32], [0.0, 2.95, 20.45]], "relaxed_positions_A": [[2.87, 2.95, 7.57], [1.43, 1.47, 8.41], [2.87, 1.47, 10.1], [1.43, 2.95, 10.96], [0.0, 2.95, 12.66], [1.44, 1.47, 13.51], [0.0, 1.47, 15.2], [1.44, 2.95, 16.06], [0.0, 2.95, 17.76], [1.44, 1.47, 18.4], [0.0, 2.95, 30.82], [1.44, 1.47, 30.87], [1.44, 1.47, 28.81], [0.0, 2.95, 28.81], [0.0, 2.95, 26.72], [1.44, 1.47, 26.72], [1.44, 1.47, 24.6], [0.0, 2.95, 24.63], [0.0, 2.95, 22.47], [1.44, 1.47, 22.55], [1.44, 1.47, 20.3], [0.0, 2.95, 20.44]], "largest_force_eV_per_A": 0.026}, "run_times": ["structure search with the learned potential PET-MAD and D3 (22 atoms): 156 s on 16 vCPUs (AMD EPYC).", "r²SCAN+rVV10 relaxation of a slab in our DFT code, 5 runs (10 to 22 atoms): 14 to 30 s each on 16 vCPUs (AMD EPYC, Intel Xeon).", "r²SCAN+rVV10 single point of a slab in our DFT code, 5 runs (10 to 22 atoms): 8 to 24 s each on 16 vCPUs (AMD EPYC, Intel Xeon)."]}